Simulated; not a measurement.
{"formula": "SrVO3", "space_group": "Pm-3m", "property": "a calculation that gave no result", "of": {"calculation": "quasi-harmonic phonons", "settings": {"functional": "r2SCAN+U", "axes": false}}, "method": {"name": "quasi-harmonic phonons, for the crystal as relaxed in r²SCAN+U (U = 1 eV on V)", "program": "dft"}, "notes": ["The remaining notes are on the crystal's structure and ground state.", "A real form can lie above another if it is made at high pressure or temperature. DFT can also misrank two forms, as r²SCAN puts rutile above anatase, and hcp Co above bcc.", "r²SCAN+U can choose the wrong magnetic order, or give one to a crystal that really has none.", "A U can give moments to a compound with one d electron that really has none, as it does the metal SrVO₃, and VO₂, whose ions really pair."], "caution": "The crystal's structure or ground state is in some doubt; see the notes after the results.", "structure": {"cell": {"a": 3.844}, "sites": [["Sr", "1a", 0, 0, 0], ["V", "1b", 0.5, 0.5, 0.5], ["O", "3c", 0, 0.5, 0.5]], "relaxed_in": "r²SCAN+U (U = 1 eV on V)", "starting_structure": "a measured one from the Crystallography Open Database"}, "ground_state": {"method": "r²SCAN+U", "program": "dft", "energy_above_hull_meV_per_atom": 12, "magnetic_order": "ferromagnetic"}, "notes_on_the_results": {"notes": ["The expansion isn't settled, since in the learned potential PET-OMat, which relaxes the structure in place of DFT, the crystal has an imaginary mode of 617i cm⁻¹ at rest or under a slight strain, and in DFT too a frozen phonon at q = (1/3, 1/3, 1/3) that moves O the furthest lowers its energy, by 12.3 meV per atom with nothing relaxed. In a magnet that may only mean that small shifts of the atoms put the electrons in another state, or in a metal that the functional overstates the moments. Wavevectors q are in the reciprocal axes of the conventional cell.", "The remaining notes are on the crystal's structure and ground state.", "The crystal lies 12 meV per atom above another structure of this formula, one built by analogy with a form of CaVO₃, in space group Cmmm.", "The V ions lie on a symmetry axis and, by a rough count from the net moment, may have their d level partly filled, and no run started from a Jahn–Teller distortion that alternates from ion to ion. So r²SCAN+U could have missed a gap that needs such a distortion, or an order of the orbitals or charges.", "The crystal comes out as a metal with its U, which suits insulators: a U favours moments, and an order of charges or orbitals that would open a gap can be missed."]}, "run_times": {"this_calculation": ["The learned potential PET-OMat, relaxation, and quasi-harmonic phonons in supercells (5-atom unit cell): 37 s on 4 vCPUs (AMD EPYC).", "The learned potential PET-OMAD, relaxation, and quasi-harmonic phonons in supercells (5-atom unit cell): 37 s on 4 vCPUs (AMD EPYC).", "The learned potential PET-MAD, relaxation, and quasi-harmonic phonons in supercells (5-atom unit cell): 64 s on 4 vCPUs (AMD EPYC).", "The learned potential PET-OMat, search for soft phonons and shears in small supercells, with nothing relaxed (5-atom unit cell, 13 irreducible q-points): 36 s on 4 vCPUs (AMD EPYC).", "The learned potential PET-MAD, search for soft phonons and shears in small supercells, with nothing relaxed (5-atom unit cell, 13 irreducible q-points): 53 s on 4 vCPUs (AMD EPYC).", "r²SCAN+U single point, 7 runs (spin-polarised): from 14 s (10 atoms, 9×9×9 k-mesh) to 31 s (10 atoms, 784 k-points) on 4 vCPUs (AMD EPYC), summing to 2.6 min.", "r²SCAN+U single point, 2 runs (15 atoms, 486 k-points, spin-polarised): 15 to 23 s each on 16 vCPUs (AMD EPYC).", "Together these used 36 vCPU-minutes."]}}